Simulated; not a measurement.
{"property": "core-level binding energies and their shifts (XPS)", "surface": "hydroxylated monoclinic ZrO₂(-111), with 4.5 bridging OH per nm²", "species": "RuO4 (ruthenium tetroxide), adsorbed whole. 2 of its O are each bonded to 1 Zr of the surface; its Ru is bonded to 2 O of the surface. It accepts 1 hydrogen bond. Within the slab 1 Zr–O bond opened.", "structure_from": "r²SCAN+rVV10 in our DFT code relaxed it, after a search with a learned potential. It's the lowest structure found in which the adsorbate stays whole, and its reactions, which may lead lower, weren't searched for. In that functional it lies at -1.44 eV from the clean slab and the free adsorbate.", "series": ["Core levels after adsorption of compounds of Ru on hydroxylated monoclinic ZrO₂(-111), with 4.5 bridging OH per nm², changing the ligands", "Core levels after adsorption of RuO4 on hydroxylated crystalline oxides, changing the oxide", "Core levels after adsorption of RuO4 on monoclinic ZrO₂(-111), changing how the surface is ended"], "slab": "The slab was cut from the bulk crystal, with 3 trilayers, of which the lowest is held. Water was split on it, at places that were sought with the learned potential PET-MAD and ranked in r²SCAN+rVV10. Its back has the same ending, which is held too. Here its cell has 12 H, 82 O, 36 Zr and Ru in all, on 1.33 nm², which makes 0.75 of the added species per nm². Every OH bridges two Zr, whereas half of those on the like face of HfO₂ are terminal, so the two differ in their sites as well as their cation.", "definition": "A binding energy is the energy that takes one electron out of that atom's core shell, with the other electrons relaxed and the nuclei held, as in the main line of an X-ray photoelectron spectrum (XPS). It counts from the clean face's vacuum level, with the substrate's own lines held where they are on the clean face, as spectra are aligned in practice. A measured spectrum counts from the sample's Fermi level, and so lies several eV lower, so it's the distances between the lines here, the substrate's included, that compare with one. A shift is this line less the other, so that a positive one is a higher binding energy. Its initial-state part is the change in the depth of the shell's Kohn–Sham level without a hole, and its final-state part is the rest, which is negative where the hole is better screened. Satellites, multiplets and vibrations are left out.", "method": "Plane-wave PAW DFT in VASP 6.6.1, in r²SCAN, HSE06 and PBEsol, all on that one structure, with a cutoff of 450 eV, real-space projectors, Gaussian smearing of 0.05 eV, the Γ point, and the Coulomb kernel cut off across the vacuum. The PAW files are H, O, Zr_sv and Ru. Each energy is the difference of two self-consistent total energies, with and without the hole (ΔSCF). The hole is spherical and has no spin, and the rest of the core is frozen. The runs have no spin. The electron leaves the slab. Our own classical correction turns the thin slab, with a hole in every cell, into a thick solid with one hole. It treats the hole as a charge in a layered dielectric (after Komsa and Pasquarello, Phys. Rev. Lett. 110, 095505, 2013), whose permittivity is the slab's own answer to a field in r²SCAN. With a hole the bands' fillings are held, with few or no empty bands, so VASP's warnings of too few bands and of their order are expected. The energy is minimised until a step gains under 3 meV, or for at most 16 steps (twice, if those still gain over 30), in PBEsol from the ground state's orbitals, and then in each other functional from the last one's. That aims at the state which grows out of the ground state, though where the hole pulls an empty level down, electrons can drift into it. Charges are Bader's, from critic2, and count the hole's own. They're only a rough guide to a shift, since a hole makes its atom's basin swell, and the border between two atoms of one element moves easily. So a species' gain of Bader electrons overstates what the hole draws from the slab, most of all where its atom is bonded to the surface. A bond here is a distance within about 0.4 Å of the sum of two covalent radii.", "scale": "The calculation gives only differences, so each functional is made to match one measured line of each element, which no shift depends on: Ru 3d5/2 at 280 eV from the Fermi level in ruthenium (as given by the X-Ray Data Booklet), with HSE06 made to match r²SCAN on RuCp2 gas instead; O 1s at 539.9 eV in H2O gas (as given by Ozaki et al., 2016); Zr 3d5/2 at 178.8 eV from the Fermi level in zirconium (as given by the X-Ray Data Booklet), with HSE06 made to match r²SCAN on ZrCl4 gas instead. ", "known_errors": "Our lab check was on OH, water and small molecules on oxides, half of them on TiO₂. r²SCAN missed 14 measured shifts between two lines of one element in one sample by 0.30 eV on average, or 11% of their mean size (HSE06 by 0.31 eV and PBEsol by 0.29 eV), and by 1.1 at most, and had the right sign in 14 of the 14 of 0.2 eV or more. It missed 4 distances between lines of unlike elements by 0.34 eV on average, or 0.16% (HSE06 by 0.26 eV and PBEsol by 0.53 eV), and by 0.5 at most. That met our own marks. It had no case like this one, with such a species on this sort of substrate, so these values' errors may be larger. A transition metal's own line in a compound is less sure: r²SCAN missed 6 measured shifts of Ti, Cr, Fe and Co between gases by 0.45 eV on average, or 18% (HSE06 by 0.30 eV). The scale of Ru and Zr is set in a metallic crystal, and carries over to other materials less well. On such scales r²SCAN's binding energies of gases were off from measurements by -0.1 to +0.1 eV for Sn, -1.2 to -0.3 eV for Ti, -1.1 to -0.3 eV for Cr, +0.3 to +0.4 eV for Fe and +0.2 to +0.9 eV for Co (at most 0.3%), and no other element was tested. A distance between such a line and another element's has that error too, and shifts between like compounds should be surer. On the molecules by which we chose the PAW files, r²SCAN's shifts differed on average from those of all-electron PySCF, whose whole core relaxes, by 0.34 eV for Ru (5%; 3 molecules; 0.07 eV in the final-state part alone), 0.03 eV for O (2%; 8 molecules; 0.05 eV in the final-state part alone) and 0.05 eV for Zr (2%; 4 molecules; 0.05 eV in the final-state part alone). In tests on a few insulators and semiconductors, a line moved by 0.03 eV on average and 0.16 at most with the holes twice as far apart, at the same coverage (21 holes, in PBEsol); by 0.03 eV on average and 0.10 at most with a thicker slab (9 holes, in PBEsol); by 0.01 eV on average and 0.08 at most with a finer k-mesh (15 holes, in PBEsol); by 0.03 eV on average and 0.13 at most with a cutoff of 600 eV and exact projectors (9 holes, in r²SCAN). Between our thin slabs of one compound, the distance of the substrate's own lines from each other varies by up to about 0.4 eV (0.7 in SrTiO₃). No shift of a surface species from a free molecule was checked against measurements, and such a one also has the error of the face's vacuum level. The lines are for this coverage, and include the field of the species in the other cells. In three PBEsol tests outside metals, a quarter of the coverage moved a line by 0.14 to 0.37 eV, or 14 to 27% of the species' change to the vacuum level. A line also depends on its structure: bonds 0.02 Å shorter moved one molecule's Hf 4f by 0.22 eV.", "substrate": {"about": "Its own lines are of a hole on one atom near the clean slab's middle, which is only 5 Å under its outermost atoms, moved by their initial-state shifts to the mean of that element's atoms there.", "binding_energy_eV": {"Zr 3d5/2": {"r²SCAN": 186.1, "HSE06": 186.12, "PBEsol": 185.78}, "O 1s": {"r²SCAN": 534.66, "HSE06": 534.63, "PBEsol": 534.83}}, "standard_deviation_of_those_atoms'_levels_in_r²SCAN_eV": {"Zr": 0.05, "O": 0.22}, "electronic_permittivity_in_the_slab's_middle_in_r²SCAN": 4.9, "change_of_the_vacuum_level_from_the_clean_face's_in_r²SCAN_eV": 0.45}, "lines": [{"line": "Ru 3d5/2", "atom": "Ru1", "which_is": "Ru in RuO4, bonded to 4 O, and to 2 O of the surface", "atoms_like_it_with_itself": 1, "bond_lengths_ang": {"O": [1.69, 1.71, 1.76, 1.79], "surface O": [2.12, 2.24]}, "height_over_the_clean_face's_outermost_heavy_atom_ang": 1.2, "rerun": "So r²SCAN and HSE06 were run again from r²SCAN's own ground state, which stops sooner, with less of that transfer, and those are the values here. Where a transfer is real, the first value may be the better one. PBEsol's correction for the images takes the new dipole too. At first r²SCAN gave 291.69 eV.", "doubt": "Its energy was slow to settle, probably as electrons drifted into a level that the hole pulls down. So every functional's value may include some or all of that transfer, and a measured line may be split, or lie higher. The functionals differ by over 1 eV, which is far more than usual.", "binding_energy_eV": {"r²SCAN": 291.98, "HSE06": 292.76, "PBEsol": 291.18}, "shifts": [{"from": "free RuO4's Ru bonded to 4 O", "eV": {"r²SCAN": -3.67, "HSE06": -3.46, "PBEsol": -3.66}, "initial-state_part_in_r²SCAN_eV": -0.7, "final-state_part_in_r²SCAN_eV": -2.97}], "in_r²SCAN": {"bader_charge_without_and_with_the_hole_e": [2.25, 1.71], "species'_gain_of_bader_electrons_with_the_hole": 0.77, "correction_for_the_hole's_images_already_included_eV": 2.32}}, {"line": "O 1s", "atom": "O2", "which_is": "O in RuO4, bonded to Ru, and to Zr of the surface", "atoms_like_it_with_itself": 2, "bond_lengths_ang": {"Ru": [1.79], "surface Zr": [2.18]}, "height_over_the_clean_face's_outermost_heavy_atom_ang": 0.8, "rerun": "So r²SCAN and HSE06 were run again from r²SCAN's own ground state, which stops sooner, with less of that transfer, and those are the values here. Where a transfer is real, the first value may be the better one. PBEsol's correction for the images takes the new dipole too. At first r²SCAN gave 535.12 eV.", "doubt": "Its energy was slow to settle, probably as electrons drifted into a level that the hole pulls down. So every functional's value may include some or all of that transfer, and a measured line may be split, or lie higher. ", "binding_energy_eV": {"r²SCAN": 535.31, "HSE06": 535.44, "PBEsol": 535.42}, "shifts": [{"from": "the substrate's own line", "eV": {"r²SCAN": 0.65, "HSE06": 0.8, "PBEsol": 0.59}, "initial-state_part_in_r²SCAN_eV": 1.48, "final-state_part_in_r²SCAN_eV": -0.83}, {"from": "free RuO4's O bonded to Ru", "eV": {"r²SCAN": -4.01, "HSE06": -3.95, "PBEsol": -4.0}, "initial-state_part_in_r²SCAN_eV": -1.84, "final-state_part_in_r²SCAN_eV": -2.17}], "in_r²SCAN": {"bader_charge_without_and_with_the_hole_e": [-0.79, -0.59], "species'_gain_of_bader_electrons_with_the_hole": 0.49, "range_of_the_like_atoms'_initial-state_shifts_from_this_one_eV": [0.0, 0.13], "correction_for_the_hole's_images_already_included_eV": 2.42}}, {"line": "O 1s", "atom": "O3", "which_is": "O in RuO4, bonded to Ru", "atoms_like_it_with_itself": 2, "bond_lengths_ang": {"Ru": [1.71]}, "hydrogen_bonds": ["accepted from O, 1.83 Å from the H"], "height_over_the_clean_face's_outermost_heavy_atom_ang": 1.6, "rerun": "So r²SCAN and HSE06 were run again from r²SCAN's own ground state, which stops sooner, with less of that transfer, and those are the values here. Where a transfer is real, the first value may be the better one. PBEsol's correction for the images takes the new dipole too. At first r²SCAN gave 535.50 eV.", "doubt": "Its energy was slow to settle, probably as electrons drifted into a level that the hole pulls down. So every functional's value may include some or all of that transfer, and a measured line may be split, or lie higher. ", "binding_energy_eV": {"r²SCAN": 535.72, "HSE06": 535.9, "PBEsol": 535.78}, "shifts": [{"from": "the substrate's own line", "eV": {"r²SCAN": 1.06, "HSE06": 1.27, "PBEsol": 0.95}, "initial-state_part_in_r²SCAN_eV": 2.18, "final-state_part_in_r²SCAN_eV": -1.12}, {"from": "free RuO4's O bonded to Ru", "eV": {"r²SCAN": -3.59, "HSE06": -3.48, "PBEsol": -3.63}, "initial-state_part_in_r²SCAN_eV": -1.13, "final-state_part_in_r²SCAN_eV": -2.46}], "in_r²SCAN": {"bader_charge_without_and_with_the_hole_e": [-0.61, -0.48], "species'_gain_of_bader_electrons_with_the_hole": 0.57, "range_of_the_like_atoms'_initial-state_shifts_from_this_one_eV": [0.0, 0.21], "correction_for_the_hole's_images_already_included_eV": 2.41}}, {"line": "Zr 3d5/2", "atom": "Zr4", "which_is": "surface Zr bonded to 6 O, and to O of the species", "atoms_like_it_with_itself": 2, "bond_lengths_ang": {"O": [2.04, 2.08, 2.09, 2.15, 2.23, 2.28], "species O": [2.28]}, "height_over_the_clean_face's_outermost_heavy_atom_ang": -1.5, "binding_energy_eV": {"r²SCAN": 186.07, "HSE06": 186.1, "PBEsol": 185.76}, "shifts": [{"from": "the substrate's own line", "eV": {"r²SCAN": -0.03, "HSE06": -0.02, "PBEsol": -0.02}, "initial-state_part_in_r²SCAN_eV": -0.11, "final-state_part_in_r²SCAN_eV": 0.08}], "in_r²SCAN": {"bader_charge_without_and_with_the_hole_e": [2.66, 2.71], "range_of_the_like_atoms'_initial-state_shifts_from_this_one_eV": [0.0, 0.15], "correction_for_the_hole's_images_already_included_eV": 2.25}}, {"line": "O 1s", "atom": "O5", "which_is": "surface O bonded to 3 Zr, and to Ru of the species", "atoms_like_it_with_itself": 1, "bond_lengths_ang": {"Zr": [2.23, 2.27, 2.36], "species Ru": [2.12]}, "height_over_the_clean_face's_outermost_heavy_atom_ang": -1.0, "binding_energy_eV": {"r²SCAN": 534.63, "HSE06": 534.71, "PBEsol": 534.85}, "shifts": [{"from": "the substrate's own line", "eV": {"r²SCAN": -0.03, "HSE06": 0.08, "PBEsol": 0.02}, "initial-state_part_in_r²SCAN_eV": 0.45, "final-state_part_in_r²SCAN_eV": -0.48}], "in_r²SCAN": {"bader_charge_without_and_with_the_hole_e": [-1.16, -0.8], "correction_for_the_hole's_images_already_included_eV": 2.37}}, {"line": "O 1s", "atom": "O6", "which_is": "surface O bonded to H and Zr, and to Ru of the species", "atoms_like_it_with_itself": 1, "bond_lengths_ang": {"H": [0.96], "Zr": [2.1], "species Ru": [2.24]}, "height_over_the_clean_face's_outermost_heavy_atom_ang": 0.4, "binding_energy_eV": {"r²SCAN": 536.12, "HSE06": 536.14, "PBEsol": 536.2}, "shifts": [{"from": "the substrate's own line", "eV": {"r²SCAN": 1.46, "HSE06": 1.51, "PBEsol": 1.37}, "initial-state_part_in_r²SCAN_eV": 0.53, "final-state_part_in_r²SCAN_eV": 0.93}], "in_r²SCAN": {"bader_charge_without_and_with_the_hole_e": [-1.24, -0.84], "correction_for_the_hole's_images_already_included_eV": 2.42}}], "agreement_of_the_functionals": {"shifts_whose_sign_they_agree_on": 6, "shifts_whose_sign_they_disagree_on": 0, "other_shifts_within_0.1_eV_of_zero_in_one_or_more": 2, "their_mean_span": "0.15 eV, or 8% of the shifts' mean size"}, "clean_face's_top_atoms'_binding_energies_in_r²SCAN_eV": ["O bonded to H and 2 Zr, 0.0 Å deep: 535.68", "O bonded to H and 2 Zr, 0.3 Å deep: 536.22", "Zr bonded to 7 O, 1.2 Å deep: 186.55", "O bonded to 3 Zr, 1.2 Å deep: 534.07", "Zr bonded to 6 O, 1.7 Å deep: 185.88", "O bonded to 4 Zr, 2.6 Å deep: 534.58", "Zr bonded to 7 O, 2.0 Å deep: 186.24", "O bonded to 3 Zr, 1.8 Å deep: 534.34", "O bonded to 3 Zr, 2.8 Å deep: 534.17"], "structure": {"about": "In Å, with z along the outward normal. The atoms with lines are numbered, and the rest of the species and the slab's nearest atoms follow.", "cell_ang": [[11.97, 0.0, 0.0], [-4.981, 11.115, 0.0], [0.0, 0.0, 23.0]], "atoms": ["Ru1 0.00 0.00 0.00", "O2 0.16 1.74 -0.41", "O3 1.63 -0.21 0.45", "Zr4 0.34 -2.04 -2.70", "O5 -0.02 0.09 -2.12", "O6 -2.09 0.27 -0.76", "O -0.25 -1.67 -0.52", "O -0.86 0.08 1.45", "H -2.73 0.52 -0.09", "H 2.64 0.85 -0.65", "O 0.29 -2.36 -4.72", "O -0.95 -3.59 -2.18", "O 2.31 -1.36 -2.86", "Zr -2.23 0.49 -2.85", "O 1.57 -3.76 -2.33", "Zr 0.87 2.16 -2.43", "O -1.74 -1.46 -3.46", "H -3.28 -1.97 -0.98", "O 2.65 1.22 -1.55", "O -0.95 2.06 -3.66", "O -4.18 -0.10 -2.57", "O -0.28 3.96 -2.08", "H 3.93 -1.41 -0.71", "O 1.85 1.26 -4.01", "O -3.32 2.31 -2.77", "Zr 3.49 -3.15 -2.86", "O -3.83 -2.61 -1.45", "Zr 0.03 -5.45 -2.40", "Zr -2.76 -3.48 -3.18", "Zr -1.46 -1.40 -5.59", "O 2.23 3.72 -2.45"]}, "run_times": ["the ground state of a slab in VASP, in PBEsol and then r²SCAN and then HSE06, with its answer to a field (131 atoms): 3,116 s on 16 vCPUs (Intel Xeon).", "a core hole of a slab in VASP, in PBEsol and then r²SCAN and then HSE06, 6 runs (131 atoms): 2,257 to 3,003 s each on 16 vCPUs (AMD EPYC, Intel Xeon).", "a core hole of a slab in VASP, in r²SCAN and then HSE06, 3 runs (131 atoms): 1,770 to 3,061 s each on 16 vCPUs (AMD EPYC, Intel Xeon)."]}